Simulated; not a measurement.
{"step": "CCHCH2CC* + O* → CCHCHCC* + OH*", "face": "Ru(0001)", "about": "Part of a network of reactions for the thermal atomic layer deposition of Ru on itself. The slab was cut from the crystal at rev-vdW-DF2's lattice (a = 2.711, c = 4.276 Å), and is 6.4 Å thick, with its lowest 50% of atoms held. In rev-vdW-DF2's tests of this slab with Cl, CO and an adatom, a finer k-mesh than the energies' moved an energy of adsorption by up to 0.01 eV (0.5%), a wider cell (where the site was the same) by 0.01 eV (0.6%), and more held layers by 0.07 eV (3.3%), where the percentages are of those energies' mean size.", "method": "Plane-wave PAW DFT in our DFT code. rev-vdW-DF2 made the structures and vibrations, from starts that learned potentials proposed, and r²SCAN+rVV10, optB88-vdW and RPBE are single points on those structures. optB88-vdW is close kin to rev-vdW-DF2, so their agreement shows little, and RPBE has no dispersion, so it binds large fragments too weakly. A star marks what is adsorbed. Each fragment is alone in its cell on a clean face, where a film that grows is crowded and rough. Energies are electronic, with no zero-point energy unless they say so. The slab is Ru64, with its lowest 32 atoms held, in a cell of 1.02 nm² by 22.5 Å, with a dipole correction. Its k-mesh is 2×2 shifted for structures and 3×3 shifted for energies, which are extrapolated from a Gaussian smearing of 0.2 eV. Each energy had a search for lower electronic states. rev-vdW-DF2's also tested for a magnet, and the other methods have spin only where it found one. Wavenumbers are with the slab held still, so by the reduced mass the stretch of a bond to one of its atoms is too low, by up to about half where that atom is much the lighter. Reactants and products are each at their lowest found, and apart, from runs that aren't among those timed here. Atoms count as bonded within 1.22 times the sum of their covalent radii plus 0.1 Å, and hollows of different stacking aren't told apart.", "search": "The learned potential PET-MAD began 18 scans and 40 guesses with the bonds half made, and refined the lowest, which it also tried at 24 other places. Another learned potential climbed from 32 copies of the lowest tops. DFT tried 4 of the lowest paths, and a lower one may exist. Moves between sites and conformers are taken to be faster than the step. One calculator jumped between all these structures, which is the likely cause of any warning on its trajectory's energy.", "known_errors": ["Against 15 barriers of small molecules on Ru, Rh, Ir and NiAl, derived from measurements (three are those of functionals that match molecular beams, one of them RPBE), the mean absolute error was 0.41 eV (46% of the mean size) in rev-vdW-DF2, 0.50 (55%) in r²SCAN+rVV10, 0.35 (39%) in optB88-vdW and 0.16 (18%) in RPBE. On average rev-vdW-DF2 put the 7 from the gas 0.56 eV (77%) too low, the 5 splittings on the surface 0.29 eV (31%) too low and the 3 recombinations 0.28 eV (22%) too high. In rev-vdW-DF2, 29 differences between them of over 0.2 eV (0.87 on average) were 58% off, and 86% had the right sign. So rev-vdW-DF2 missed our pass mark (0.2 eV and 25%, with differences under 50% off and 85% right in sign). RPBE met it. Trends between faces are barely tested. No measured case had a halogen, a precursor or a large ligand, or was on Mo or a silicide.", "A random 162 steps were searched again on PET-MAD alone, about three times as hard and from another seed. In rev-vdW-DF2 its top was over 0.1 eV lower (about 14% of a typical barrier) in 24, and that much higher in 11. Only 10 of the lower ones were converged saddles that lead to the products, and those were at most 0.5 eV lower.", "As a test of the program alone, VASP made r²SCAN+rVV10 single points on the same structures for 1099 steps of smaller fragments without spin. Its barriers differed from our DFT code's by a mean 0.004 eV (0.6% of their mean size), and by at most 0.03."], "outcome": "The top is a saddle that was converged on DFT's forces, with a negative curvature along its mode. DFT relaxations from its two sides gave the structures before and after it. Those could stop at 0.05 eV/Å, so either may be a shelf and no true minimum.", "top_above_the_reactants_eV": {"rev-vdW-DF2": 1.59, "r²SCAN+rVV10": 1.75, "optB88-vdW": 1.6, "RPBE": 1.64, "range": "0.16 eV, 10% of their mean size (0.16 eV without RPBE)"}, "reaction_energy_eV": {"rev-vdW-DF2": 0.54, "r²SCAN+rVV10": 0.52, "optB88-vdW": 0.58, "RPBE": 0.61, "range": "0.09 eV, 16% of their mean size (0.06 eV without RPBE)", "signs": "agree"}, "rates": {"about": "By transition-state theory, at kT/h over the highest in free energy of the top and the two sides, with no tunnelling, diffusion or count of equivalent paths. Where two fragments meet, a constant is per site, and is to be multiplied by both coverages. The adsorbate's atoms vibrate harmonically on a rigid slab, with imaginary modes and those under 50 cm⁻¹ raised to that, which understates the entropy of what is loosely bound.", "°C": [200, 300, 400], "forward": {"rev-vdW-DF2_zero_point_change_to_the_top_eV": -0.16, "rev-vdW-DF2_prefactor_over_the_top_at_300_°C_per_s": "6.0e+12", "log10_rate_constant_per_s": {"rev-vdW-DF2": [-2.5, 0.2, 2.1], "r²SCAN+rVV10": [-4.2, -1.2, 1.0], "optB88-vdW": [-2.7, 0.1, 2.0], "RPBE": [-3.0, -0.2, 1.8], "range": [1.7, 1.4, 1.1], "range_without_RPBE": [1.7, 1.4, 1.1]}}, "backward": {"rev-vdW-DF2_zero_point_change_to_the_top_eV": -0.13, "rev-vdW-DF2_prefactor_over_the_top_at_300_°C_per_s": "2.6e+12", "log10_rate_constant_per_s": {"rev-vdW-DF2": [2.6, 4.3, 5.5], "r²SCAN+rVV10": [0.7, 2.8, 4.2], "optB88-vdW": [2.8, 4.5, 5.7], "RPBE": [2.9, 4.5, 5.7], "range": [2.2, 1.7, 1.5], "range_without_RPBE": [2.1, 1.7, 1.5]}}}, "in_rev-vdW-DF2": {"apart": {"CCHCH2CC*": "C to 3 Ru (×2); C to 2 Ru; C to 1 Ru", "O*": "O to 3 Ru", "CCHCHCC*": "C to 3 Ru (×2); C to 2 Ru; C to 1 Ru (×2)", "OH*": "O to 3 Ru"}, "along_the_path": {"before": {"eV_against_the_top_on_the_structures_mesh": -0.86, "parting_C3–H5_Å": 1.11, "forming_H5–O9_Å": 2.99, "bonded": "C to 3 Ru (×2); C to 1 Ru (×2); O to 3 Ru"}, "top": {"eV_against_the_top_on_the_structures_mesh": 0.0, "parting_C3–H5_Å": 1.4, "forming_H5–O9_Å": 1.28, "bonded": "C to 3 Ru (×2); C to 1 Ru (×2); O to 2 Ru"}, "after": {"eV_against_the_top_on_the_structures_mesh": -0.62, "parting_C3–H5_Å": 3.19, "forming_H5–O9_Å": 0.97, "bonded": "C to 3 Ru (×2); C to 1 Ru (×2); O to 3 Ru"}}, "at_the_top": {"bonds_to_the_slab_Å": {"C1–Ru(s)": [2.08, 2.09, 2.11], "C2–Ru(s)": [2.03], "C6–Ru(s)": [2.38], "C8–Ru(s)": [2.02, 2.03, 2.07], "O9–Ru(s)": [2.06, 2.07]}, "own_bonds_Å": {"C1–C2": 1.36, "C2–C3": 1.41, "C3–H4": 1.1, "C3–H5": 1.4, "C3–C6": 1.53, "C6–H7": 1.1, "C6–C8": 1.41}, "bader_charge_e": -1.69, "bader_charges_e": {"C1": -0.4, "C2": -0.27, "C3": -0.05, "H4": 0.05, "H5": 0.39, "C6": -0.07, "H7": 0.06, "C8": -0.49, "O9": -0.91}, "work_function_eV": {"clean": 5.3, "with_it": 4.92}, "d_band_centre_of_the_bonded_atoms_when_clean_eV": -1.46, "largest_move_of_a_slab_atom_Å": 0.12, "wavenumbers_cm-1": "1443i 145 243 258 316 334 384 404 428 460 486 495 538 569 642 763 830 871 970 1166 1178 1237 1304 1306 1560 2984 3014", "structure_Å": "C1 0.00 0.00 1.39; C2 0.05 1.26 1.91; C3 -0.10 2.39 2.73; H4 -0.07 2.23 3.82; H5 -1.43 2.59 2.34; C6 0.53 3.71 2.27; H7 1.24 4.14 2.99; C8 -0.05 4.55 1.30; O9 -2.43 2.85 1.59; Ru(s) -1.37 -0.88 0.10; Ru(s) 1.40 -0.88 0.10; Ru(s) 0.05 1.49 -0.11; Ru(s) 1.41 3.77 0.06; Ru(s) -1.43 3.78 0.04; Ru(s) 0.03 6.19 0.11; Ru(s) -2.70 1.53 0.02"}}, "run_times": ["a search for a fragment's poses with the learned potential PET-MAD (72 atoms): 471 s on 16 vCPUs (AMD EPYC).", "a search for a step's saddles with the learned potential PET-MAD (73 atoms): 714 s on 16 vCPUs (AMD EPYC).", "rev-vdW-DF2 search for a saddle and its ends in our DFT code, with the learned potential PET-MAD choosing the steps, 2 runs (73 atoms): 589 to 687 s each on 16 vCPUs (AMD EPYC, Intel Xeon).", "rev-vdW-DF2 relaxation of a slab in our DFT code (64 atoms): 29 s on 16 vCPUs (AMD EPYC).", "rev-vdW-DF2 single point on a slab in our DFT code, with a search for lower electronic states, 3 runs (64 to 73 atoms): 16 to 439 s each on 16 vCPUs (AMD EPYC, Intel Xeon).", "r²SCAN+rVV10 single point on a slab in our DFT code, with a search for lower electronic states, 2 runs (64 to 73 atoms): 130 to 164 s each on 16 vCPUs (AMD EPYC).", "optB88-vdW single point on a slab in our DFT code, with a search for lower electronic states, 2 runs (64 to 73 atoms): 32 to 54 s each on 16 vCPUs (AMD EPYC).", "RPBE single point on a slab in our DFT code, with a search for lower electronic states, 2 runs (64 to 73 atoms): 24 to 34 s each on 16 vCPUs (AMD EPYC).", "searches for saddles and their ends with a learned potential, and not DFT (73 atoms): 18 s on one shared H100.", "rev-vdW-DF2 force constants of an adsorbate by finite differences in our DFT code, 2 runs (73 atoms): 544 to 551 s each on 16 vCPUs (AMD EPYC, Intel Xeon)."]}